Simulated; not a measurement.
{"material": "amorphous SiO₂/largely crystalline HfO₂ with an oxide layer of 75% Nb and 25% Ga", "family": "dipole layers between amorphous silica and largely crystalline hafnia", "design": {"dopant": "Ga", "codopant": "Nb", "share": 75}, "added_cations_1e14_per_cm2": {"Ga": 1.81, "Nb": 5.44}, "method": "Learned potentials made this structure. NEP89 quenched the two films, and PET-MAD relaxed them, and then, with every mass set to 25 u, melted the middle of the stack at 5000 K, held it at 3200 K for 4.5 ps, cooled it to 1400 K in 9 ps and then to 100 K, and relaxed it. r²SCAN at 500 eV (PAW, Γ point, dipole correction) then relaxed it for up to 12 steps, towards 0.12 eV/Å. Atoms tagged 0 stayed where the potentials put them, and those tagged 2 moved as one body. The undoped stacks' and crystalline oxides' values were calculated beforehand in the DFT code, with the same PAW files. A threshold shift is the vacuum step of a blank, which is the same stack with a layer of HfO₂, less this stack's.", "check_against_measurements": "This method missed its check: for six elements, differences between mean shifts were 0.32 V off, where 0.25 was allowed and predicting no change gives 0.44. That supports a large change's direction, and not its size. The other quantities are unchecked. No measured shift was compared for Ga. No measured shift was compared for Nb.", "limits": "There is no silicon channel, gate metal or fixed charge, and the layer was put at the interface by hand. The potentials have no explicit long-range electrostatics. PET-MAD's energies favour large dipoles more than r²SCAN's do, so it probably exaggerates differences between layers. The slab's free faces can set its gap. The melt's height is fixed by an assumed volume for each oxide, which the added thickness mostly repeats.", "note": "This is one small glass. Its step scatters from glass to glass by 0.6 to 1.2 V, depending on the layer, so only the mean of many is a prediction. A state's shares are as the DFT code divides it among the atoms, and another division would give other shares.", "zero_of_the_shifts": "The blank only adds HfO₂ to HfO₂, which should shift nothing, yet its vacuum step lies 0.26 ± 0.05 V from that of the stack with no layer, for an unknown cause. So the zero of these shifts is unsure by about that much, and those from the blank were mostly more negative than the measured ones. This layer's mean shift is negative from the blank and positive from the stack with no layer, so the calculation doesn't show which way it moves a threshold.", "threshold_shift_of_all_cells_V": {"mean": -0.053, "standard_error": 0.064, "cells": 125, "mean_from_the_stack_with_no_layer": 0.201}, "r2SCAN": {"vacuum_step_hafnia_less_silica_eV": -0.79, "slab_gap_eV": 2.966, "highest_filled_state_shares": {"O": 0.95, "Si": 0.0, "Hf": 0.05, "Nb": 0.0, "Ga": 0.0}, "lowest_empty_state_shares": {"O": 0.3, "Si": 0.0, "Hf": 0.02, "Nb": 0.67, "Ga": 0.01}, "threshold_shift_V": -0.265, "largest_force_left_eV_per_angstrom": 0.079, "dopants": {"Ga": {"effective_coordination_number": 3.96, "oxygen_bond_angstrom": 1.851, "share_of_its_oxygens_on_Si": 0.0, "share_of_its_oxygens_on_Hf": 0.5}, "Nb": {"effective_coordination_number": 4.41, "oxygen_bond_angstrom": 1.9, "share_of_its_oxygens_on_Si": 0.17, "share_of_its_oxygens_on_Hf": 0.57}}, "Si_O_Si_bridges": 46, "oxygens_on_one_Si": 4, "O_O_bonds": 0}, "structure_from_the_learned_potentials": {"cell_angstrom": [10.5, 10.5, 30.0], "elements": "O Si O O O Si Si Si Si O O Si O O Si O O Si O O O Si O O O O O Si Si Si O O O O O Si O Si O Si O O O Si Si O O O Si Si O O Si O Si O O O O O O Si O O Si O O O O O O Si Hf O O Hf O Hf O Hf O O Hf O Hf O O O O O Hf Hf Hf O O Hf O O O Hf O Hf O Hf O O O O Hf Hf Hf Hf O Hf O O O Hf O O O O O Hf O Hf O O O O Hf O O O O Hf O O O O O Hf O O O Nb O O O O O O O O Nb Nb Nb Nb O O O O Ga O Nb Ga O O O O", "tags": "00010110100001111010110111100011010001011100000110011110100001100101011122221121112222111111222122112222111122111222211221212211111221112122221111111111111111111111111111", "positions_angstrom": [[9.705, 2.914, 5.514], [5.353, 4.503, 6.924], [2.316, 9.972, 6.038], [6.21, 3.453, 10.743], [0.91, 6.389, 7.854], [9.291, 6.182, 12.259], [4.054, 0.964, 13.508], [0.956, 6.766, 6.255], [1.624, 7.207, 11.891], [6.154, 0.969, 8.12], [7.594, 1.298, 5.952], [10.492, 2.656, 8.664], [0.578, 3.699, 7.568], [7.452, 8.66, 10.169], [4.85, 2.628, 11.129], [1.549, 7.294, 10.261], [1.896, 10.21, 10.603], [9.18, 1.547, 6.29], [5.517, 10.226, 10.341], [6.654, 5.392, 6.545], [1.261, 3.55, 11.866], [1.695, 10.083, 12.214], [1.204, 1.643, 9.042], [0.1, 10.185, 12.573], [6.132, 8.821, 12.489], [5.043, 1.561, 12.352], [9.413, 4.574, 12.288], [7.882, 5.614, 7.551], [3.874, 9.891, 6.575], [2.011, 6.292, 9.04], [0.17, 6.951, 12.562], [6.372, 6.16, 10.236], [5.508, 2.968, 6.408], [2.532, 5.9, 12.206], [10.183, 0.298, 5.941], [0.75, 9.684, 6.504], [4.953, 0.424, 5.872], [7.648, 7.127, 9.833], [9.308, 1.839, 7.889], [2.454, 4.514, 11.36], [9.865, 0.171, 10.151], [3.818, 3.742, 11.631], [0.666, 5.363, 5.432], [6.073, 1.426, 6.554], [3.725, 6.947, 6.737], [9.153, 5.271, 6.706], [5.13, 4.514, 8.546], [2.23, 4.859, 9.776], [10.184, 3.375, 11.56], [10.303, 4.247, 6.247], [4.221, 5.457, 6.28], [9.943, 3.411, 9.967], [0.841, 0.119, 9.45], [7.886, 0.09, 11.843], [6.318, 4.636, 9.645], [3.804, 10.355, 8.139], [9.593, 2.006, 12.144], [2.442, 7.147, 5.801], [4.506, 8.368, 6.5], [0.769, 9.697, 8.137], [0.193, 8.203, 6.038], [6.726, 9.616, 11.227], [4.324, 9.968, 14.025], [7.91, 7.113, 8.201], [4.909, 0.551, 9.089], [2.21, 8.571, 12.552], [7.689, 4.542, 8.772], [4.289, 1.87, 9.815], [3.37, 6.848, 8.334], [2.53, 0.79, 12.946], [8.871, 6.616, 10.761], [9.452, 0.459, 11.693], [0.874, 6.568, 24.13], [0.866, 2.566, 22.562], [0.874, 5.092, 22.746], [4.372, 1.314, 24.142], [9.53, 1.22, 20.56], [4.359, 7.666, 20.429], [2.623, 5.418, 24.562], [0.608, 2.362, 20.506], [6.988, 8.703, 18.109], [6.103, 6.486, 20.799], [6.121, 3.978, 23.036], [6.124, 0.166, 24.568], [0.87, 1.311, 24.141], [7.87, 10.345, 22.747], [4.173, 8.9, 18.71], [2.614, 3.367, 20.839], [9.603, 8.022, 18.843], [6.722, 6.192, 16.274], [9.72, 5.249, 19.48], [4.544, 2.518, 20.452], [7.872, 6.567, 24.132], [4.368, 7.815, 22.554], [0.872, 10.346, 22.74], [7.916, 2.186, 20.237], [2.62, 2.608, 24.516], [7.867, 2.568, 22.556], [2.598, 8.8, 20.941], [0.723, 8.017, 20.387], [6.124, 7.858, 24.51], [7.871, 1.316, 24.14], [4.373, 10.343, 22.753], [2.622, 3.976, 23.04], [6.21, 3.717, 20.841], [9.224, 8.261, 16.243], [1.21, 1.143, 19.017], [1.458, 8.743, 18.47], [6.122, 9.229, 23.038], [9.621, 9.232, 23.026], [4.094, 1.608, 16.968], [8.098, 10.091, 16.767], [6.138, 9.017, 20.708], [4.372, 6.562, 24.137], [2.616, 7.86, 24.507], [9.614, 2.612, 24.518], [7.868, 7.817, 22.547], [2.553, 4.836, 19.329], [0.777, 3.835, 19.123], [9.623, 5.423, 24.56], [4.371, 5.091, 22.747], [4.89, 6.476, 18.511], [9.622, 7.863, 24.497], [6.203, 5.15, 19.359], [4.368, 2.564, 22.557], [2.62, 9.229, 23.032], [1.033, 6.307, 19.104], [9.516, 3.741, 20.904], [6.127, 3.976, 13.873], [3.109, 6.119, 20.625], [7.984, 7.794, 20.374], [9.623, 0.168, 24.558], [6.122, 5.416, 24.56], [9.574, 9.072, 20.981], [9.804, 5.591, 17.28], [5.845, 10.334, 19.002], [2.617, 0.166, 24.561], [1.706, 7.578, 16.306], [7.871, 5.095, 22.744], [0.874, 7.817, 22.543], [6.119, 2.609, 24.511], [9.62, 3.98, 23.041], [7.614, 1.158, 15.418], [9.658, 6.54, 20.942], [7.891, 3.973, 15.51], [5.526, 8.562, 14.296], [8.243, 6.45, 13.478], [2.329, 2.547, 16.781], [10.086, 2.7, 16.912], [10.07, 0.077, 16.746], [7.684, 0.705, 18.521], [4.381, 3.95, 19.003], [6.145, 1.216, 20.545], [2.581, 0.049, 16.607], [6.473, 2.578, 15.22], [10.455, 7.462, 17.259], [2.872, 8.813, 17.212], [6.891, 5.592, 14.517], [5.462, 6.664, 13.947], [4.492, 8.133, 16.105], [4.504, 1.854, 14.812], [5.685, 2.963, 16.807], [8.861, 3.995, 17.028], [5.499, 0.181, 17.008], [0.836, 1.41, 17.241], [5.832, 7.504, 17.268], [4.149, 1.212, 18.981], [8.019, 3.713, 18.71], [7.888, 6.182, 19.079], [6.968, 9.044, 15.227]]}, "structure_after_r2SCAN": {"cell_angstrom": [10.5, 10.5, 30.0], "elements": "O Si O O O Si Si Si Si O O Si O O Si O O Si O O O Si O O O O O Si Si Si O O O O O Si O Si O Si O O O Si Si O O O Si Si O O Si O Si O O O O O O Si O O Si O O O O O O Si Hf O O Hf O Hf O Hf O O Hf O Hf O O O O O Hf Hf Hf O O Hf O O O Hf O Hf O Hf O O O O Hf Hf Hf Hf O Hf O O O Hf O O O O O Hf O Hf O O O O Hf O O O O Hf O O O O O Hf O O O Nb O O O O O O O O Nb Nb Nb Nb O O O O Ga O Nb Ga O O O O", "tags": "00010110100001111010110111100011010001011100000110011110100001100101011122221121112222111111222122112222111122111222211221212211111221112122221111111111111111111111111111", "positions_angstrom": [[9.705, 2.914, 5.514], [5.353, 4.503, 6.924], [2.316, 9.972, 6.038], [6.191, 3.44, 10.736], [0.91, 6.389, 7.854], [9.232, 6.141, 12.235], [3.953, 0.95, 13.46], [0.956, 6.766, 6.255], [1.569, 7.176, 11.892], [6.154, 0.969, 8.12], [7.594, 1.298, 5.952], [10.492, 2.656, 8.664], [0.578, 3.699, 7.568], [7.444, 8.651, 10.159], [4.818, 2.627, 11.109], [1.526, 7.282, 10.261], [1.844, 10.186, 10.611], [9.18, 1.547, 6.29], [5.487, 10.203, 10.324], [6.654, 5.392, 6.545], [1.224, 3.548, 11.857], [1.61, 10.047, 12.218], [1.204, 1.643, 9.042], [0.011, 10.121, 12.548], [6.089, 8.772, 12.441], [4.958, 1.535, 12.308], [9.342, 4.533, 12.267], [7.882, 5.614, 7.551], [3.874, 9.891, 6.575], [2.011, 6.292, 9.04], [0.119, 6.888, 12.555], [6.364, 6.154, 10.232], [5.508, 2.968, 6.408], [2.495, 5.884, 12.205], [10.183, 0.298, 5.941], [0.75, 9.684, 6.504], [4.953, 0.424, 5.872], [7.64, 7.12, 9.826], [9.308, 1.839, 7.889], [2.419, 4.506, 11.351], [9.83, 0.18, 10.124], [3.785, 3.739, 11.598], [0.666, 5.363, 5.432], [6.073, 1.426, 6.554], [3.725, 6.947, 6.737], [9.153, 5.271, 6.706], [5.13, 4.514, 8.546], [2.208, 4.855, 9.766], [10.15, 3.353, 11.554], [10.303, 4.247, 6.247], [4.221, 5.457, 6.28], [9.925, 3.404, 9.958], [0.815, 0.12, 9.449], [7.831, 0.091, 11.813], [6.315, 4.629, 9.646], [3.804, 10.355, 8.139], [9.581, 1.974, 12.129], [2.442, 7.147, 5.801], [4.506, 8.368, 6.5], [0.769, 9.697, 8.137], [0.193, 8.203, 6.038], [6.689, 9.59, 11.212], [4.274, 9.955, 13.926], [7.91, 7.113, 8.201], [4.909, 0.551, 9.089], [2.13, 8.543, 12.566], [7.689, 4.542, 8.772], [4.281, 1.874, 9.784], [3.37, 6.848, 8.334], [2.414, 0.771, 12.946], [8.867, 6.582, 10.725], [9.398, 0.437, 11.668], [0.795, 6.523, 24.006], [0.786, 2.521, 22.438], [0.795, 5.046, 22.622], [4.293, 1.269, 24.019], [9.444, 1.196, 20.447], [4.271, 7.634, 20.314], [2.544, 5.372, 24.439], [0.525, 2.333, 20.382], [6.893, 8.68, 17.964], [6.005, 6.434, 20.682], [6.042, 3.932, 22.912], [6.045, 0.12, 24.445], [0.791, 1.266, 24.018], [7.791, 10.299, 22.624], [4.091, 8.87, 18.596], [2.541, 3.35, 20.722], [9.526, 7.984, 18.709], [6.606, 6.105, 16.186], [9.641, 5.219, 19.346], [4.459, 2.485, 20.341], [7.793, 6.522, 24.009], [4.289, 7.77, 22.431], [0.793, 10.301, 22.617], [7.831, 2.156, 20.119], [2.542, 2.562, 24.393], [7.788, 2.522, 22.433], [2.52, 8.774, 20.817], [0.642, 7.978, 20.255], [6.045, 7.812, 24.386], [7.792, 1.27, 24.017], [4.294, 10.297, 22.63], [2.543, 3.93, 22.917], [6.123, 3.68, 20.714], [9.212, 8.251, 16.11], [1.116, 1.128, 18.881], [1.367, 8.746, 18.342], [6.042, 9.184, 22.914], [9.542, 9.186, 22.903], [3.989, 1.634, 16.905], [8.034, 10.072, 16.637], [6.058, 8.979, 20.581], [4.293, 6.517, 24.014], [2.536, 7.815, 24.384], [9.535, 2.566, 24.395], [7.788, 7.772, 22.424], [2.481, 4.812, 19.2], [0.71, 3.822, 19.02], [9.544, 5.377, 24.436], [4.292, 5.046, 22.623], [4.791, 6.436, 18.392], [9.543, 7.817, 24.374], [6.117, 5.116, 19.238], [4.289, 2.518, 22.434], [2.541, 9.183, 22.909], [0.951, 6.287, 18.955], [9.423, 3.707, 20.767], [6.004, 3.944, 13.757], [3.012, 6.093, 20.502], [7.909, 7.754, 20.257], [9.544, 0.122, 24.434], [6.043, 5.37, 24.437], [9.496, 9.032, 20.85], [9.702, 5.565, 17.148], [5.761, 10.31, 18.874], [2.538, 0.12, 24.438], [1.666, 7.548, 16.212], [7.792, 5.049, 22.621], [0.795, 7.771, 22.42], [6.04, 2.563, 24.388], [9.541, 3.934, 22.918], [7.498, 1.112, 15.287], [9.59, 6.5, 20.812], [7.805, 3.927, 15.355], [5.438, 8.527, 14.245], [8.129, 6.425, 13.39], [2.217, 2.559, 16.643], [9.958, 2.697, 16.898], [9.975, 0.101, 16.547], [7.598, 0.668, 18.384], [4.295, 3.896, 18.866], [6.065, 1.184, 20.418], [2.493, 0.054, 16.498], [6.369, 2.544, 15.11], [10.401, 7.415, 17.135], [2.788, 8.821, 17.113], [6.76, 5.55, 14.411], [5.349, 6.629, 13.856], [4.416, 8.099, 15.997], [4.36, 1.861, 14.744], [5.607, 2.958, 16.697], [8.728, 3.992, 16.903], [5.363, 0.181, 16.892], [0.735, 1.413, 17.106], [5.747, 7.459, 17.159], [4.043, 1.169, 18.897], [7.895, 3.694, 18.581], [7.802, 6.158, 18.969], [6.904, 8.962, 15.154]]}, "run_times": ["melt and quench of 2 cells with the learned potential PET-MAD, 64 runs (170 atoms): 2,083 to 6,668 s each on 4 vCPUs (AMD EPYC, Intel Xeon).", "r²SCAN relaxation, 128 runs (170 atoms): 102 to 1,479 s each on 16 vCPUs (AMD EPYC, Intel Xeon).", "HSE06 single point, 4 runs (170 atoms): 487 to 857 s each on 16 vCPUs (AMD EPYC, Intel Xeon)."]}